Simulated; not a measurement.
{"material": "amorphous Hf₀.₆Ca₀.₄O₁.₃₇N₀.₁₅ on 4H-SiC", "family": "amorphous insulators on GaN and silicon carbide", "design": {"channel": "4H-SiC", "host": "Hf", "guest": "Ca", "share": 0.4, "nitrogen": 0.1}, "what": "one periodic stack of amorphous Hf₀.₆Ca₀.₄O₁.₃₇N₀.₁₅ and 4H-SiC(0001), with two interfaces", "formula": "Ca16Hf24C120H24N8O64Si120", "method": "Quenched from the melt with the learned potential PET-MAD, and partly relaxed in r²SCAN with the channel's inner planes held. The barriers use this stack's line-up, HSE06 edges for the channel, and dielectric-dependent PBE0 edges for the vibrating glass. The channel is two mirrored halves, whose backs are capped with hydrogen and face each other across a gap.", "check_against_measurements": {"summary": "Barriers for holes were compared with 18 photoemission values from three groups, mostly of simple oxides on GaN. A change of insulator within one group's values was 0.63 eV off, against 1.03 eV for predicting no change, but among the metal oxides alone it was hardly better than predicting no change. Barriers for electrons failed the same check (1.6 eV off, no better than no change), and oxynitrides, the interface's own dipole and the other properties are unchecked.", "properties": {"barrier for holes": {"bar": "missed, with an error in a change of 0.63 eV, where 0.5 was allowed and predicting no change gives 1.03", "least_change_taken_as_resolved": "0.65 eV"}}, "failed": {"barrier for electrons": "an error in a change of 1.63 eV, against a bar of 0.50 and 1.60 for predicting no change"}}, "known_limit": "Against 12 measured cases on GaN and SiC, ten of this method's conduction edges were within about 0.8 eV, as often high as low. MgO's was about 3 eV too low, and that of an oxide of Al and Ti 1.5 eV too high. So a change in the barrier for electrons between insulators was no better than predicting none.", "caveats": ["By our own rule, a cell is partly crystallised if its cations' strongest Bragg peak is over half a perfect crystal's. Glassy ones have 0.15 to 0.4 of it, and some lie between.", "The hybrid's gaps of these glasses can miss those of real films by about 2 eV either way. Silica's is 9.9 eV against a measured 8.9 (Afanas'ev and Stesmans, 2000), and MgO's barriers on GaN are 2.3 eV for holes and 0.1 for electrons, against a measured 1.2 and 2.8 (Supardan and colleagues, 2019)."], "against_photoemission": "This very pair wasn't compared. In the check's HfO₂ on 4H-SiC, the insulator's conduction edge over the channel's valence edge is 0.23 eV above one group's measured value, and the barrier for holes is 0.57 eV above one group's measured value. Nitrogen moves the valence edge, and this design may miss by another amount.", "quench_ps": 13.8, "partly_crystallised": false, "strongest_bragg_peak_of_the_cations": 0.288, "barriers_ev": {"electrons": 0.154, "holes": 1.944}, "r2scan_gap_at_one_k_point_ev": 1.19, "largest_force_left_ev_angstrom": 0.078, "structure_from_learned_potential": {"lattice_angstrom": [[9.228, 5.328, 0.0], [-9.228, 5.328, 0.0], [0.0, 0.0, 47.289]], "sites_fractional": [["Si", 0.9981, 0.4999, 0.5788], ["Si", 0.1671, 0.8409, 0.5784], ["Si", 0.0012, 0.0024, 0.5787], ["Si", 0.1643, 0.3353, 0.5787], ["Si", 0.3321, 0.6669, 0.5805], ["Si", 0.333, 0.1682, 0.5795], ["Si", 0.497, 0.4981, 0.5796], ["Si", 0.6642, 0.8295, 0.5799], ["Si", 0.5001, 0.9984, 0.582], ["Si", 0.6677, 0.3367, 0.5815], ["Si", 0.8379, 0.671, 0.5807], ["Si", 0.8338, 0.1686, 0.5788], ["C", 0.1659, 0.6699, 0.5669], ["C", 0.3364, 0.0037, 0.5664], ["C", 0.1672, 0.1695, 0.5661], ["C", 0.3319, 0.5005, 0.5663], ["C", 0.4991, 0.8329, 0.5668], ["C", 0.4999, 0.3334, 0.5668], ["C", 0.666, 0.6642, 0.5668], ["C", 0.8322, 0.9996, 0.5667], ["C", 0.6658, 0.168, 0.5675], ["C", 0.8328, 0.5013, 0.5666], ["C", 0.0, 0.8367, 0.5654], ["C", 0.9997, 0.3345, 0.5653], ["Si", 0.1667, 0.6674, 0.5266], ["Si", 0.3345, 0.0009, 0.5265], ["Si", 0.1669, 0.1672, 0.5261], ["Si", 0.3333, 0.5003, 0.5264], ["Si", 0.4997, 0.8334, 0.5269], ["Si", 0.5003, 0.3333, 0.5267], ["Si", 0.6664, 0.6659, 0.5267], ["Si", 0.8327, 0.9996, 0.5265], ["Si", 0.666, 0.1668, 0.5271], ["Si", 0.8327, 0.5, 0.5267], ["Si", 0.9996, 0.8336, 0.526], ["Si", 0.9999, 0.3335, 0.5258], ["C", 0.1667, 0.5, 0.5131], ["C", 0.3333, 0.8333, 0.5131], ["C", 0.1667, 1.0, 0.5131], ["C", 0.3333, 0.3333, 0.5131], ["C", 0.5, 0.6667, 0.5131], ["C", 0.5, 0.1667, 0.5131], ["C", 0.6667, 0.5, 0.5131], ["C", 0.8333, 0.8333, 0.5131], ["C", 0.6667, 1.0, 0.5131], ["C", 0.8333, 0.3333, 0.5131], ["C", 0.0, 0.6667, 0.5131], ["C", 0.0, 0.1667, 0.5131], ["Si", 0.1667, 0.5, 0.473], ["Si", 0.3333, 0.8333, 0.473], ["Si", 0.1667, 1.0, 0.473], ["Si", 0.3333, 0.3333, 0.473], ["Si", 0.5, 0.6667, 0.473], ["Si", 0.5, 0.1667, 0.473], ["Si", 0.6667, 0.5, 0.473], ["Si", 0.8333, 0.8333, 0.473], ["Si", 0.6667, 1.0, 0.473], ["Si", 0.8333, 0.3333, 0.473], ["Si", 0.0, 0.6667, 0.473], ["Si", 0.0, 0.1667, 0.473], ["C", 0.1667, 0.6667, 0.4597], ["C", 0.3333, 0.0, 0.4597], ["C", 0.1667, 0.1667, 0.4597], ["C", 0.3333, 0.5, 0.4597], ["C", 0.5, 0.8333, 0.4597], ["C", 0.5, 0.3333, 0.4597], ["C", 0.6667, 0.6667, 0.4597], ["C", 0.8333, 0.0, 0.4597], ["C", 0.6667, 0.1667, 0.4597], ["C", 0.8333, 0.5, 0.4597], ["C", 0.0, 0.8333, 0.4597], ["C", 0.0, 0.3333, 0.4597], ["Si", 0.1667, 0.6667, 0.4198], ["Si", 0.3333, 0.0, 0.4198], ["Si", 0.1667, 0.1667, 0.4198], ["Si", 0.3333, 0.5, 0.4198], ["Si", 0.5, 0.8333, 0.4198], ["Si", 0.5, 0.3333, 0.4198], ["Si", 0.6667, 0.6667, 0.4198], ["Si", 0.8333, 0.0, 0.4198], ["Si", 0.6667, 0.1667, 0.4198], ["Si", 0.8333, 0.5, 0.4198], ["Si", 0.0, 0.8333, 0.4198], ["Si", 0.0, 0.3333, 0.4198], ["C", 1.0, 0.5, 0.4066], ["C", 0.1667, 0.8333, 0.4066], ["C", 0.0, 0.0, 0.4066], ["C", 0.1667, 0.3333, 0.4066], ["C", 0.3333, 0.6667, 0.4066], ["C", 0.3333, 0.1667, 0.4066], ["C", 0.5, 0.5, 0.4066], ["C", 0.6667, 0.8333, 0.4066], ["C", 0.5, 1.0, 0.4066], ["C", 0.6667, 0.3333, 0.4066], ["C", 0.8333, 0.6667, 0.4066], ["C", 0.8333, 0.1667, 0.4066], ["Si", 1.0, 0.5, 0.3665], ["Si", 0.1667, 0.8333, 0.3665], ["Si", 0.0, 0.0, 0.3665], ["Si", 0.1667, 0.3333, 0.3665], ["Si", 0.3333, 0.6667, 0.3665], ["Si", 0.3333, 0.1667, 0.3665], ["Si", 0.5, 0.5, 0.3665], ["Si", 0.6667, 0.8333, 0.3665], ["Si", 0.5, 1.0, 0.3665], ["Si", 0.6667, 0.3333, 0.3665], ["Si", 0.8333, 0.6667, 0.3665], ["Si", 0.8333, 0.1667, 0.3665], ["C", 0.1667, 0.6667, 0.3532], ["C", 0.3333, 0.0, 0.3532], ["C", 0.1667, 0.1667, 0.3532], ["C", 0.3333, 0.5, 0.3532], ["C", 0.5, 0.8333, 0.3532], ["C", 0.5, 0.3333, 0.3532], ["C", 0.6667, 0.6667, 0.3532], ["C", 0.8333, 0.0, 0.3532], ["C", 0.6667, 0.1667, 0.3532], ["C", 0.8333, 0.5, 0.3532], ["C", 0.0, 0.8333, 0.3532], ["C", 0.0, 0.3333, 0.3532], ["H", 0.1667, 0.6667, 0.3306], ["H", 0.3333, 0.0, 0.3306], ["H", 0.1667, 0.1667, 0.3306], ["H", 0.3333, 0.5, 0.3306], ["H", 0.5, 0.8333, 0.3306], ["H", 0.5, 0.3333, 0.3306], ["H", 0.6667, 0.6667, 0.3306], ["H", 0.8333, 0.0, 0.3306], ["H", 0.6667, 0.1667, 0.3306], ["H", 0.8333, 0.5, 0.3306], ["H", 0.0, 0.8333, 0.3306], ["H", 0.0, 0.3333, 0.3306], ["Si", 0.9997, 0.497, 0.0086], ["Si", 0.1673, 0.8342, 0.9967], ["Si", 0.998, 0.0092, 0.9968], ["Si", 0.1736, 0.3389, 0.9994], ["Si", 0.333, 0.6658, 0.9999], ["Si", 0.3309, 0.1658, 0.9977], ["Si", 0.5022, 0.5063, 0.0001], ["Si", 0.6667, 0.8374, 0.0068], ["Si", 0.5084, 0.0035, 0.9982], ["Si", 0.6588, 0.3313, 0.9981], ["Si", 0.8367, 0.6697, 0.9978], ["Si", 0.8323, 0.1843, 0.9995], ["C", 0.1668, 0.6683, 0.0132], ["C", 0.3349, 0.9985, 0.0115], ["C", 0.1651, 0.168, 0.0125], ["C", 0.3357, 0.5038, 0.0141], ["C", 0.4975, 0.8321, 0.0138], ["C", 0.4981, 0.3364, 0.0127], ["C", 0.6732, 0.6715, 0.0135], ["C", 0.8321, 0.0089, 0.0121], ["C", 0.6647, 0.1723, 0.014], ["C", 0.8315, 0.5003, 0.0122], ["C", 0.0007, 0.8388, 0.0103], ["C", 0.0054, 0.3342, 0.0154], ["Si", 0.1676, 0.6678, 0.0538], ["Si", 0.3336, 0.0002, 0.0519], ["Si", 0.1667, 0.1665, 0.0524], ["Si", 0.3335, 0.4999, 0.0533], ["Si", 0.4992, 0.8332, 0.0539], ["Si", 0.4988, 0.3326, 0.0525], ["Si", 0.6681, 0.6672, 0.0538], ["Si", 0.8338, 0.0022, 0.0532], ["Si", 0.6654, 0.1678, 0.0531], ["Si", 0.8319, 0.4997, 0.0535], ["Si", 0.0009, 0.8356, 0.0518], ["Si", 0.0012, 0.3327, 0.0546], ["C", 0.1667, 0.5, 0.0664], ["C", 0.3333, 0.8333, 0.0664], ["C", 0.1667, 1.0, 0.0664], ["C", 0.3333, 0.3333, 0.0664], ["C", 0.5, 0.6667, 0.0664], ["C", 0.5, 0.1667, 0.0664], ["C", 0.6667, 0.5, 0.0664], ["C", 0.8333, 0.8333, 0.0664], ["C", 0.6667, 1.0, 0.0664], ["C", 0.8333, 0.3333, 0.0664], ["C", 0.0, 0.6667, 0.0664], ["C", 0.0, 0.1667, 0.0664], ["Si", 0.1667, 0.5, 0.1065], ["Si", 0.3333, 0.8333, 0.1065], ["Si", 0.1667, 1.0, 0.1065], ["Si", 0.3333, 0.3333, 0.1065], ["Si", 0.5, 0.6667, 0.1065], ["Si", 0.5, 0.1667, 0.1065], ["Si", 0.6667, 0.5, 0.1065], ["Si", 0.8333, 0.8333, 0.1065], ["Si", 0.6667, 1.0, 0.1065], ["Si", 0.8333, 0.3333, 0.1065], ["Si", 0.0, 0.6667, 0.1065], ["Si", 0.0, 0.1667, 0.1065], ["C", 0.1667, 0.6667, 0.1198], ["C", 0.3333, 0.0, 0.1198], ["C", 0.1667, 0.1667, 0.1198], ["C", 0.3333, 0.5, 0.1198], ["C", 0.5, 0.8333, 0.1198], ["C", 0.5, 0.3333, 0.1198], ["C", 0.6667, 0.6667, 0.1198], ["C", 0.8333, 0.0, 0.1198], ["C", 0.6667, 0.1667, 0.1198], ["C", 0.8333, 0.5, 0.1198], ["C", 0.0, 0.8333, 0.1198], ["C", 0.0, 0.3333, 0.1198], ["Si", 0.1667, 0.6667, 0.1597], ["Si", 0.3333, 0.0, 0.1597], ["Si", 0.1667, 0.1667, 0.1597], ["Si", 0.3333, 0.5, 0.1597], ["Si", 0.5, 0.8333, 0.1597], ["Si", 0.5, 0.3333, 0.1597], ["Si", 0.6667, 0.6667, 0.1597], ["Si", 0.8333, 0.0, 0.1597], ["Si", 0.6667, 0.1667, 0.1597], ["Si", 0.8333, 0.5, 0.1597], ["Si", 0.0, 0.8333, 0.1597], ["Si", 0.0, 0.3333, 0.1597], ["C", 1.0, 0.5, 0.1729], ["C", 0.1667, 0.8333, 0.1729], ["C", 0.0, 0.0, 0.1729], ["C", 0.1667, 0.3333, 0.1729], ["C", 0.3333, 0.6667, 0.1729], ["C", 0.3333, 0.1667, 0.1729], ["C", 0.5, 0.5, 0.1729], ["C", 0.6667, 0.8333, 0.1729], ["C", 0.5, 1.0, 0.1729], ["C", 0.6667, 0.3333, 0.1729], ["C", 0.8333, 0.6667, 0.1729], ["C", 0.8333, 0.1667, 0.1729], ["Si", 1.0, 0.5, 0.213], ["Si", 0.1667, 0.8333, 0.213], ["Si", 0.0, 0.0, 0.213], ["Si", 0.1667, 0.3333, 0.213], ["Si", 0.3333, 0.6667, 0.213], ["Si", 0.3333, 0.1667, 0.213], ["Si", 0.5, 0.5, 0.213], ["Si", 0.6667, 0.8333, 0.213], ["Si", 0.5, 1.0, 0.213], ["Si", 0.6667, 0.3333, 0.213], ["Si", 0.8333, 0.6667, 0.213], ["Si", 0.8333, 0.1667, 0.213], ["C", 0.1667, 0.6667, 0.2263], ["C", 0.3333, 0.0, 0.2263], ["C", 0.1667, 0.1667, 0.2263], ["C", 0.3333, 0.5, 0.2263], ["C", 0.5, 0.8333, 0.2263], ["C", 0.5, 0.3333, 0.2263], ["C", 0.6667, 0.6667, 0.2263], ["C", 0.8333, 0.0, 0.2263], ["C", 0.6667, 0.1667, 0.2263], ["C", 0.8333, 0.5, 0.2263], ["C", 0.0, 0.8333, 0.2263], ["C", 0.0, 0.3333, 0.2263], ["H", 0.1667, 0.6667, 0.2489], ["H", 0.3333, 0.0, 0.2489], ["H", 0.1667, 0.1667, 0.2489], ["H", 0.3333, 0.5, 0.2489], ["H", 0.5, 0.8333, 0.2489], ["H", 0.5, 0.3333, 0.2489], ["H", 0.6667, 0.6667, 0.2489], ["H", 0.8333, 0.0, 0.2489], ["H", 0.6667, 0.1667, 0.2489], ["H", 0.8333, 0.5, 0.2489], ["H", 0.0, 0.8333, 0.2489], ["H", 0.0, 0.3333, 0.2489], ["Ca", 0.3168, 0.1735, 0.9199], ["O", 0.8535, 0.6818, 0.6145], ["O", 0.0734, 0.1426, 0.9068], ["O", 0.1676, 0.8637, 0.6129], ["O", 0.5552, 0.9358, 0.731], ["Ca", 0.6844, 0.5379, 0.6414], ["Hf", 0.66, 0.1642, 0.9372], ["O", 0.1579, 0.8008, 0.9632], ["O", 0.0892, 0.6517, 0.899], ["O", 0.1316, 0.102, 0.7853], ["N", 0.5198, 0.5389, 0.9652], ["O", 0.8798, 0.6433, 0.7944], ["Hf", 0.958, 0.0315, 0.8253], ["O", 0.4485, 0.4226, 0.9142], ["O", 0.7386, 0.2243, 0.7287], ["Hf", 0.9557, 0.3761, 0.8207], ["Hf", 0.8245, 0.8352, 0.7018], ["N", 0.0987, 0.4759, 0.7848], ["O", 0.5148, 0.3857, 0.7406], ["O", 0.5162, 0.1661, 0.7682], ["O", 0.3808, 0.6983, 0.8479], ["O", 0.5974, 0.3546, 0.6907], ["Hf", 0.991, 0.2109, 0.942], ["Hf", 0.0065, 0.7191, 0.8265], ["O", 0.0497, 0.9187, 0.8349], ["Hf", 0.1456, 0.9901, 0.6421], ["O", 0.8188, 0.2117, 0.6688], ["O", 0.9851, 0.9623, 0.6722], ["O", 0.3301, 0.666, 0.9654], ["O", 0.325, 0.6586, 0.6147], ["O", 0.2852, 0.1701, 0.665], ["Ca", 0.3571, 0.8595, 0.9347], ["Hf", 0.9552, 0.0239, 0.7587], ["Hf", 0.9869, 0.3372, 0.6412], ["O", 0.0315, 0.3831, 0.9112], ["Ca", 0.0413, 0.7048, 0.7576], ["O", 0.9799, 0.8789, 0.7353], ["Hf", 0.2832, 0.6582, 0.8096], ["O", 0.3117, 0.0584, 0.7242], ["O", 0.8503, 0.1788, 0.6135], ["Ca", 0.9983, 0.5676, 0.9442], ["N", 0.0854, 0.5783, 0.8406], ["Ca", 0.8536, 0.4533, 0.6963], ["O", 0.7996, 0.1058, 0.916], ["O", 0.7579, 0.6353, 0.6883], ["Ca", 0.6883, 0.4339, 0.7775], ["O", 0.3554, 0.5096, 0.8007], ["O", 0.0534, 0.2402, 0.7526], ["Ca", 0.4962, 0.7357, 0.6469], ["Ca", 0.6366, 0.0488, 0.7766], ["Ca", 0.287, 0.0162, 0.7754], ["N", 0.547, 0.0013, 0.964], ["Ca", 0.509, 0.5857, 0.8783], ["O", 0.1333, 0.3139, 0.6687], ["Hf", 0.3145, 0.3461, 0.6424], ["O", 0.2164, 0.4087, 0.8709], ["O", 0.3319, 0.7238, 0.6803], ["N", 0.8541, 0.2463, 0.9661], ["O", 0.3219, 0.1695, 0.615], ["O", 0.9768, 0.0291, 0.963], ["Ca", 0.1468, 0.1405, 0.702], ["O", 0.1931, 0.7939, 0.7987], ["Hf", 0.4473, 0.7341, 0.7439], ["Hf", 0.3222, 0.8906, 0.701], ["Hf", 0.7083, 0.0652, 0.6998], ["O", 0.6639, 0.8209, 0.6142], ["Hf", 0.1836, 0.3345, 0.7891], ["O", 0.9994, 0.4887, 0.6134], ["Hf", 0.5269, 0.2138, 0.7254], ["O", 0.6648, 0.3456, 0.6162], ["O", 0.4773, 0.093, 0.9149], ["O", 0.6918, 0.8882, 0.6783], ["Hf", 0.2237, 0.5111, 0.6918], ["O", 0.8025, 0.2881, 0.7902], ["N", 0.1796, 0.3548, 0.9634], ["O", 0.8606, 0.0343, 0.7215], ["O", 0.1574, 0.3359, 0.6146], ["N", 0.0549, 0.2548, 0.8249], ["O", 0.8215, 0.9784, 0.7907], ["O", 0.3209, 0.1581, 0.9644], ["Hf", 0.3516, 0.5118, 0.9415], ["O", 0.0136, 0.0111, 0.6137], ["Hf", 0.9012, 0.5, 0.8805], ["O", 0.862, 0.497, 0.7443], ["Ca", 0.8298, 0.9917, 0.6392], ["O", 0.4973, 0.9944, 0.6163], ["O", 0.5156, 0.0618, 0.6888], ["Hf", 0.6548, 0.5228, 0.9351], ["O", 0.0486, 0.5079, 0.6671], ["O", 0.843, 0.6055, 0.8556], ["O", 0.6343, 0.7183, 0.7283], ["O", 0.4808, 0.4836, 0.6148], ["O", 0.8778, 0.0309, 0.862], ["Ca", 0.846, 0.9211, 0.906], ["Hf", 0.2251, 0.5949, 0.8769], ["O", 0.8688, 0.3148, 0.8611], ["Hf", 0.5453, 0.5177, 0.7072], ["O", 0.3524, 0.5311, 0.7261], ["Ca", 0.5252, 0.1663, 0.6451], ["O", 0.0572, 0.4463, 0.7184], ["O", 0.7816, 0.4461, 0.9152], ["O", 0.6485, 0.3331, 0.9634], ["O", 0.2664, 0.7616, 0.7354], ["N", 0.4226, 0.5029, 0.6719], ["O", 0.4554, 0.7963, 0.7835], ["Ca", 0.1664, 0.694, 0.6388], ["O", 0.8294, 0.6455, 0.9634], ["Hf", 0.0116, 0.2452, 0.8788], ["Hf", 0.9411, 0.3633, 0.7527], ["O", 0.1841, 0.87, 0.6711], ["O", 0.6979, 0.6818, 0.9084], ["O", 0.3736, 0.6545, 0.9085]]}, "structure_after_r2scan": {"lattice_angstrom": [[9.228, 5.328, 0.0], [-9.228, 5.328, 0.0], [0.0, 0.0, 47.289]], "sites_fractional": [["Si", 0.9973, 0.4961, 0.579], ["Si", 0.1662, 0.8352, 0.5782], ["Si", 0.0016, 0.9994, 0.5788], ["Si", 0.1646, 0.3328, 0.578], ["Si", 0.3328, 0.6647, 0.5799], ["Si", 0.3321, 0.1641, 0.5791], ["Si", 0.4965, 0.4957, 0.5797], ["Si", 0.6635, 0.8277, 0.5797], ["Si", 0.4991, 0.9957, 0.5815], ["Si", 0.6663, 0.3319, 0.5814], ["Si", 0.8364, 0.6683, 0.5807], ["Si", 0.8326, 0.1645, 0.5787], ["C", 0.1652, 0.6657, 0.5668], ["C", 0.3345, 0.9996, 0.5663], ["C", 0.1668, 0.1667, 0.566], ["C", 0.3322, 0.4983, 0.5661], ["C", 0.4989, 0.831, 0.5665], ["C", 0.4993, 0.3308, 0.5669], ["C", 0.6653, 0.6621, 0.5669], ["C", 0.8326, 0.997, 0.5667], ["C", 0.6656, 0.1651, 0.5673], ["C", 0.8321, 0.4986, 0.567], ["C", 0.9998, 0.8336, 0.5656], ["C", 0.9987, 0.3313, 0.5654], ["Si", 0.1664, 0.6666, 0.5265], ["Si", 0.3341, 0.0002, 0.5264], ["Si", 0.1667, 0.1666, 0.5261], ["Si", 0.3335, 0.5, 0.5262], ["Si", 0.4997, 0.8331, 0.5267], ["Si", 0.5002, 0.3329, 0.5267], ["Si", 0.6662, 0.6654, 0.5267], ["Si", 0.833, 0.9991, 0.5265], ["Si", 0.6661, 0.1664, 0.5269], ["Si", 0.8327, 0.4996, 0.5268], ["Si", 0.9995, 0.8331, 0.5261], ["Si", 0.9996, 0.333, 0.5259], ["C", 0.1667, 0.5, 0.5131], ["C", 0.3333, 0.8333, 0.5131], ["C", 0.1667, 1.0, 0.5131], ["C", 0.3333, 0.3333, 0.5131], ["C", 0.5, 0.6667, 0.5131], ["C", 0.5, 0.1667, 0.5131], ["C", 0.6667, 0.5, 0.5131], ["C", 0.8333, 0.8333, 0.5131], ["C", 0.6667, 1.0, 0.5131], ["C", 0.8333, 0.3333, 0.5131], ["C", 0.0, 0.6667, 0.5131], ["C", 0.0, 0.1667, 0.5131], ["Si", 0.1667, 0.5, 0.473], ["Si", 0.3333, 0.8333, 0.473], ["Si", 0.1667, 1.0, 0.473], ["Si", 0.3333, 0.3333, 0.473], ["Si", 0.5, 0.6667, 0.473], ["Si", 0.5, 0.1667, 0.473], ["Si", 0.6667, 0.5, 0.473], ["Si", 0.8333, 0.8333, 0.473], ["Si", 0.6667, 1.0, 0.473], ["Si", 0.8333, 0.3333, 0.473], ["Si", 0.0, 0.6667, 0.473], ["Si", 0.0, 0.1667, 0.473], ["C", 0.1667, 0.6667, 0.4597], ["C", 0.3333, 0.0, 0.4597], ["C", 0.1667, 0.1667, 0.4597], ["C", 0.3333, 0.5, 0.4597], ["C", 0.5, 0.8333, 0.4597], ["C", 0.5, 0.3333, 0.4597], ["C", 0.6667, 0.6667, 0.4597], ["C", 0.8333, 0.0, 0.4597], ["C", 0.6667, 0.1667, 0.4597], ["C", 0.8333, 0.5, 0.4597], ["C", 0.0, 0.8333, 0.4597], ["C", 0.0, 0.3333, 0.4597], ["Si", 0.1667, 0.6667, 0.4198], ["Si", 0.3333, 0.0, 0.4198], ["Si", 0.1667, 0.1667, 0.4198], ["Si", 0.3333, 0.5, 0.4198], ["Si", 0.5, 0.8333, 0.4198], ["Si", 0.5, 0.3333, 0.4198], ["Si", 0.6667, 0.6667, 0.4198], ["Si", 0.8333, 0.0, 0.4198], ["Si", 0.6667, 0.1667, 0.4198], ["Si", 0.8333, 0.5, 0.4198], ["Si", 0.0, 0.8333, 0.4198], ["Si", 0.0, 0.3333, 0.4198], ["C", 1.0, 0.5, 0.4066], ["C", 0.1667, 0.8333, 0.4066], ["C", 0.0, 0.0, 0.4066], ["C", 0.1667, 0.3333, 0.4066], ["C", 0.3333, 0.6667, 0.4066], ["C", 0.3333, 0.1667, 0.4066], ["C", 0.5, 0.5, 0.4066], ["C", 0.6667, 0.8333, 0.4066], ["C", 0.5, 1.0, 0.4066], ["C", 0.6667, 0.3333, 0.4066], ["C", 0.8333, 0.6667, 0.4066], ["C", 0.8333, 0.1667, 0.4066], ["Si", 1.0, 0.5, 0.3665], ["Si", 0.1667, 0.8333, 0.3665], ["Si", 0.0, 0.0, 0.3665], ["Si", 0.1667, 0.3333, 0.3665], ["Si", 0.3333, 0.6667, 0.3665], ["Si", 0.3333, 0.1667, 0.3665], ["Si", 0.5, 0.5, 0.3665], ["Si", 0.6667, 0.8333, 0.3665], ["Si", 0.5, 1.0, 0.3665], ["Si", 0.6667, 0.3333, 0.3665], ["Si", 0.8333, 0.6667, 0.3665], ["Si", 0.8333, 0.1667, 0.3665], ["C", 0.1667, 0.6667, 0.3532], ["C", 0.3333, 0.0, 0.3532], ["C", 0.1667, 0.1667, 0.3532], ["C", 0.3333, 0.5, 0.3532], ["C", 0.5, 0.8333, 0.3532], ["C", 0.5, 0.3333, 0.3532], ["C", 0.6667, 0.6667, 0.3532], ["C", 0.8333, 0.0, 0.3532], ["C", 0.6667, 0.1667, 0.3532], ["C", 0.8333, 0.5, 0.3532], ["C", 0.0, 0.8333, 0.3532], ["C", 0.0, 0.3333, 0.3532], ["H", 0.1667, 0.6667, 0.3306], ["H", 0.3333, 0.0, 0.3306], ["H", 0.1667, 0.1667, 0.3306], ["H", 0.3333, 0.5, 0.3306], ["H", 0.5, 0.8333, 0.3306], ["H", 0.5, 0.3333, 0.3306], ["H", 0.6667, 0.6667, 0.3306], ["H", 0.8333, 0.0, 0.3306], ["H", 0.6667, 0.1667, 0.3306], ["H", 0.8333, 0.5, 0.3306], ["H", 0.0, 0.8333, 0.3306], ["H", 0.0, 0.3333, 0.3306], ["Si", 0.9987, 0.4948, 0.0081], ["Si", 0.1687, 0.8347, 0.9965], ["Si", 0.9974, 0.007, 0.997], ["Si", 0.1721, 0.3367, 0.9991], ["Si", 0.3334, 0.6642, 0.9999], ["Si", 0.3313, 0.1649, 0.9979], ["Si", 0.503, 0.5047, 0.0002], ["Si", 0.6663, 0.8367, 0.0063], ["Si", 0.5088, 0.0018, 0.9984], ["Si", 0.6583, 0.3295, 0.9987], ["Si", 0.8363, 0.6675, 0.9977], ["Si", 0.8335, 0.1837, 0.9993], ["C", 0.1661, 0.6671, 0.0126], ["C", 0.3354, 0.9982, 0.0115], ["C", 0.165, 0.1665, 0.0124], ["C", 0.3356, 0.502, 0.0138], ["C", 0.497, 0.8307, 0.0139], ["C", 0.4979, 0.3348, 0.0129], ["C", 0.6733, 0.6712, 0.0132], ["C", 0.8321, 0.0075, 0.0121], ["C", 0.6654, 0.1708, 0.014], ["C", 0.831, 0.4988, 0.0124], ["C", 0.001, 0.8374, 0.01], ["C", 0.0057, 0.3336, 0.0153], ["Si", 0.1671, 0.6671, 0.0536], ["Si", 0.3336, 0.0001, 0.0518], ["Si", 0.1667, 0.1664, 0.0523], ["Si", 0.3334, 0.4994, 0.0532], ["Si", 0.499, 0.8326, 0.0538], ["Si", 0.4986, 0.3323, 0.0526], ["Si", 0.6682, 0.6674, 0.0536], ["Si", 0.8334, 0.0018, 0.0532], ["Si", 0.6655, 0.1674, 0.0531], ["Si", 0.8321, 0.4994, 0.0535], ["Si", 0.0009, 0.8352, 0.0516], ["Si", 0.0013, 0.3326, 0.0544], ["C", 0.1667, 0.5, 0.0664], ["C", 0.3333, 0.8333, 0.0664], ["C", 0.1667, 1.0, 0.0664], ["C", 0.3333, 0.3333, 0.0664], ["C", 0.5, 0.6667, 0.0664], ["C", 0.5, 0.1667, 0.0664], ["C", 0.6667, 0.5, 0.0664], ["C", 0.8333, 0.8333, 0.0664], ["C", 0.6667, 1.0, 0.0664], ["C", 0.8333, 0.3333, 0.0664], ["C", 0.0, 0.6667, 0.0664], ["C", 0.0, 0.1667, 0.0664], ["Si", 0.1667, 0.5, 0.1065], ["Si", 0.3333, 0.8333, 0.1065], ["Si", 0.1667, 1.0, 0.1065], ["Si", 0.3333, 0.3333, 0.1065], ["Si", 0.5, 0.6667, 0.1065], ["Si", 0.5, 0.1667, 0.1065], ["Si", 0.6667, 0.5, 0.1065], ["Si", 0.8333, 0.8333, 0.1065], ["Si", 0.6667, 1.0, 0.1065], ["Si", 0.8333, 0.3333, 0.1065], ["Si", 0.0, 0.6667, 0.1065], ["Si", 0.0, 0.1667, 0.1065], ["C", 0.1667, 0.6667, 0.1198], ["C", 0.3333, 0.0, 0.1198], ["C", 0.1667, 0.1667, 0.1198], ["C", 0.3333, 0.5, 0.1198], ["C", 0.5, 0.8333, 0.1198], ["C", 0.5, 0.3333, 0.1198], ["C", 0.6667, 0.6667, 0.1198], ["C", 0.8333, 0.0, 0.1198], ["C", 0.6667, 0.1667, 0.1198], ["C", 0.8333, 0.5, 0.1198], ["C", 0.0, 0.8333, 0.1198], ["C", 0.0, 0.3333, 0.1198], ["Si", 0.1667, 0.6667, 0.1597], ["Si", 0.3333, 0.0, 0.1597], ["Si", 0.1667, 0.1667, 0.1597], ["Si", 0.3333, 0.5, 0.1597], ["Si", 0.5, 0.8333, 0.1597], ["Si", 0.5, 0.3333, 0.1597], ["Si", 0.6667, 0.6667, 0.1597], ["Si", 0.8333, 0.0, 0.1597], ["Si", 0.6667, 0.1667, 0.1597], ["Si", 0.8333, 0.5, 0.1597], ["Si", 0.0, 0.8333, 0.1597], ["Si", 0.0, 0.3333, 0.1597], ["C", 1.0, 0.5, 0.1729], ["C", 0.1667, 0.8333, 0.1729], ["C", 0.0, 0.0, 0.1729], ["C", 0.1667, 0.3333, 0.1729], ["C", 0.3333, 0.6667, 0.1729], ["C", 0.3333, 0.1667, 0.1729], ["C", 0.5, 0.5, 0.1729], ["C", 0.6667, 0.8333, 0.1729], ["C", 0.5, 1.0, 0.1729], ["C", 0.6667, 0.3333, 0.1729], ["C", 0.8333, 0.6667, 0.1729], ["C", 0.8333, 0.1667, 0.1729], ["Si", 1.0, 0.5, 0.213], ["Si", 0.1667, 0.8333, 0.213], ["Si", 0.0, 0.0, 0.213], ["Si", 0.1667, 0.3333, 0.213], ["Si", 0.3333, 0.6667, 0.213], ["Si", 0.3333, 0.1667, 0.213], ["Si", 0.5, 0.5, 0.213], ["Si", 0.6667, 0.8333, 0.213], ["Si", 0.5, 1.0, 0.213], ["Si", 0.6667, 0.3333, 0.213], ["Si", 0.8333, 0.6667, 0.213], ["Si", 0.8333, 0.1667, 0.213], ["C", 0.1667, 0.6667, 0.2263], ["C", 0.3333, 0.0, 0.2263], ["C", 0.1667, 0.1667, 0.2263], ["C", 0.3333, 0.5, 0.2263], ["C", 0.5, 0.8333, 0.2263], ["C", 0.5, 0.3333, 0.2263], ["C", 0.6667, 0.6667, 0.2263], ["C", 0.8333, 0.0, 0.2263], ["C", 0.6667, 0.1667, 0.2263], ["C", 0.8333, 0.5, 0.2263], ["C", 0.0, 0.8333, 0.2263], ["C", 0.0, 0.3333, 0.2263], ["H", 0.1667, 0.6667, 0.2489], ["H", 0.3333, 0.0, 0.2489], ["H", 0.1667, 0.1667, 0.2489], ["H", 0.3333, 0.5, 0.2489], ["H", 0.5, 0.8333, 0.2489], ["H", 0.5, 0.3333, 0.2489], ["H", 0.6667, 0.6667, 0.2489], ["H", 0.8333, 0.0, 0.2489], ["H", 0.6667, 0.1667, 0.2489], ["H", 0.8333, 0.5, 0.2489], ["H", 0.0, 0.8333, 0.2489], ["H", 0.0, 0.3333, 0.2489], ["Ca", 0.3126, 0.158, 0.9201], ["O", 0.8485, 0.6789, 0.6148], ["O", 0.0728, 0.1245, 0.9075], ["O", 0.1654, 0.8483, 0.6131], ["O", 0.5306, 0.8955, 0.7285], ["Ca", 0.6864, 0.5238, 0.641], ["Hf", 0.6612, 0.1606, 0.9375], ["O", 0.1642, 0.8053, 0.9626], ["O", 0.0818, 0.6287, 0.8978], ["O", 0.1262, 0.0612, 0.7873], ["N", 0.5224, 0.5348, 0.9651], ["O", 0.8817, 0.6048, 0.7943], ["Hf", 0.9608, 0.9923, 0.8257], ["O", 0.4467, 0.4067, 0.9154], ["O", 0.7311, 0.1872, 0.7299], ["Hf", 0.9537, 0.3366, 0.8205], ["Hf", 0.8174, 0.8065, 0.7019], ["N", 0.1006, 0.4341, 0.7849], ["O", 0.5141, 0.3511, 0.7419], ["O", 0.5167, 0.1315, 0.77], ["O", 0.3798, 0.6707, 0.8484], ["O", 0.5935, 0.3218, 0.6923], ["Hf", 0.9887, 0.2023, 0.9412], ["Hf", 0.0037, 0.6759, 0.8271], ["O", 0.0508, 0.8773, 0.8353], ["Hf", 0.1411, 0.9705, 0.642], ["O", 0.8202, 0.1879, 0.6696], ["O", 0.9809, 0.9357, 0.673], ["O", 0.3319, 0.6611, 0.9653], ["O", 0.3278, 0.6557, 0.6141], ["O", 0.2833, 0.1489, 0.6649], ["Ca", 0.3658, 0.8518, 0.9346], ["Hf", 0.9495, 0.985, 0.7595], ["Hf", 0.9877, 0.3255, 0.6401], ["O", 0.0336, 0.3681, 0.9056], ["Ca", 0.0431, 0.6743, 0.7573], ["O", 0.9791, 0.8507, 0.7342], ["Hf", 0.2843, 0.6198, 0.8101], ["O", 0.3105, 0.019, 0.7264], ["O", 0.8475, 0.1694, 0.6134], ["Ca", 0.0011, 0.583, 0.9435], ["N", 0.0853, 0.5365, 0.8406], ["Ca", 0.8507, 0.4142, 0.6968], ["O", 0.7927, 0.0898, 0.9175], ["O", 0.7527, 0.6066, 0.6886], ["Ca", 0.6916, 0.3962, 0.7778], ["O", 0.3559, 0.4697, 0.8029], ["O", 0.0535, 0.1986, 0.753], ["Ca", 0.4958, 0.7011, 0.6453], ["Ca", 0.6367, 0.0099, 0.7747], ["Ca", 0.29, 0.9838, 0.78], ["N", 0.5485, 0.997, 0.9644], ["Ca", 0.5028, 0.5597, 0.8776], ["O", 0.1322, 0.2949, 0.6663], ["Hf", 0.31, 0.3246, 0.6413], ["O", 0.2338, 0.3877, 0.8714], ["O", 0.3334, 0.6947, 0.6788], ["N", 0.8584, 0.2472, 0.9657], ["O", 0.3208, 0.1611, 0.6147], ["O", 0.9737, 0.0249, 0.9631], ["Ca", 0.1582, 0.0941, 0.704], ["O", 0.1913, 0.7533, 0.7989], ["Hf", 0.4386, 0.6933, 0.7429], ["Hf", 0.3266, 0.857, 0.7011], ["Hf", 0.7019, 0.0357, 0.6991], ["O", 0.6633, 0.8206, 0.6138], ["Hf", 0.1858, 0.2971, 0.7899], ["O", 0.9988, 0.4819, 0.6137], ["Hf", 0.5236, 0.1784, 0.727], ["O", 0.6613, 0.3348, 0.6162], ["O", 0.479, 0.0852, 0.9146], ["O", 0.6908, 0.8629, 0.6778], ["Hf", 0.2208, 0.4806, 0.6915], ["O", 0.8034, 0.2481, 0.7897], ["N", 0.175, 0.3502, 0.9629], ["O", 0.8306, 0.9878, 0.7259], ["O", 0.1584, 0.3317, 0.6138], ["N", 0.0582, 0.2182, 0.8261], ["O", 0.8194, 0.9374, 0.7924], ["O", 0.3235, 0.1584, 0.9645], ["Hf", 0.3524, 0.5029, 0.9422], ["O", 0.0161, 0.0055, 0.6141], ["Hf", 0.897, 0.4536, 0.8816], ["O", 0.8694, 0.4629, 0.7445], ["Ca", 0.83, 0.9813, 0.6394], ["O", 0.4946, 0.9912, 0.6155], ["O", 0.5148, 0.0367, 0.6882], ["Hf", 0.6511, 0.5057, 0.9356], ["O", 0.0481, 0.4906, 0.6679], ["O", 0.8373, 0.55, 0.8542], ["O", 0.6248, 0.6842, 0.7278], ["O", 0.4804, 0.481, 0.6151], ["O", 0.8877, 0.9989, 0.8629], ["Ca", 0.8383, 0.9034, 0.9082], ["Hf", 0.2212, 0.5668, 0.8778], ["O", 0.8643, 0.2703, 0.8599], ["Hf", 0.5413, 0.4824, 0.7074], ["O", 0.3454, 0.489, 0.7261], ["Ca", 0.5217, 0.1516, 0.6456], ["O", 0.0476, 0.3914, 0.7169], ["O", 0.7771, 0.4204, 0.9159], ["O", 0.6468, 0.328, 0.964], ["O", 0.2512, 0.7056, 0.7327], ["N", 0.422, 0.4736, 0.6723], ["O", 0.4504, 0.7557, 0.7824], ["Ca", 0.1706, 0.6809, 0.6395], ["O", 0.8299, 0.641, 0.9632], ["Hf", 0.0264, 0.22, 0.8758], ["Hf", 0.9442, 0.3259, 0.7524], ["O", 0.1937, 0.8575, 0.6716], ["O", 0.698, 0.6616, 0.9077], ["O", 0.3737, 0.6397, 0.9087]]}, "definitions": "The barrier for holes is the channel's valence edge less the insulator's, and that for electrons is the insulator's conduction edge less the channel's. By our own rule, the glass's valence edge passes over one filled level for every 20 anions, which in oxides usually puts it 0.2 to 0.7 eV under the highest, and with nitrogen can put it further. Its conduction edge passes over up to as many empty levels that are spread over fewer than ten atoms.", "run_times": ["r²SCAN and HSE06 on the channel's crystal (8 atoms): 8 s on 16 vCPUs (Intel Xeon).", "melt, quench and vibrations of the glass with PET-MAD, 6 runs (101 atoms): 1,464 to 1,918 s each on 4 vCPUs (AMD EPYC).", "r²SCAN relaxation of the glass in the DFT code, 6 runs (101 atoms): 268 to 666 s each on 16 vCPUs (Intel Xeon).", "levels of the glass in the DFT code, once with HSE06 and twice with dielectric-dependent PBE0, 6 runs (101 atoms): 669 to 1,122 s each on 16 vCPUs (Intel Xeon).", "melt and quench of the insulator on the channel with PET-MAD, 10 runs (280 atoms): 559 to 4,342 s each on 16 vCPUs (AMD EPYC, Intel Xeon).", "r²SCAN relaxation of the stack in the DFT code, 10 runs (376 atoms): 267 to 807 s each on 16 vCPUs (Intel Xeon)."]}